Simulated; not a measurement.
{"formula": "Ca2Ni3RuGe4", "space_group": "P-4m2", "property": "optical response and colour of a metal", "method": {"name": "r²SCAN", "program": "dft", "known_error": "In our tests on 21 metals, its reflectance near 633 nm missed the measured one by 4 percentage points in the median, but by 19 to 28 in copper, TiN and AuAl₂, and in an earlier test by 38 in VN."}, "notes": ["The spectrum is that of independent particles, without local fields or spin–orbit coupling. The free electrons' damping isn't calculated, but taken as 0.1 eV. The transitions between bands are smeared by 0.1 eV, and their lifetimes, which would smooth peaks and dips, are left out.", "A reflectance is a flat surface's at normal incidence, and the colour is that of its mirror reflection in daylight. They and ε are means over polarisations. The film is free-standing and has that mean ε, and the sunlight is AM1.5G. The sphere is far smaller than the wavelength, and a value for a range is a mean over photon energy.", "The lowest plasmon is taken as the first energy at which ε₁ rises through zero with an ε₂ under 2, or under 5 if that zero is sharp. The strongest peak of energy loss can lie far higher. Over 8 eV ε₁ often grazes zero, so the plasmon can be many eV wide, and another zero could have counted. Its energy hasn't been tested against measurement."], "values": {"unscreened_plasma_energy_of_free_electrons_eV": 4.13, "least_unscreened_plasma_energy_over_polarisations_eV": 3.23, "polarisation_of_plasmon_and_onset": "across c", "lowest_plasmon_eV": 16.03, "interband_onset_eV": null, "reflectance_percent": {"450 nm": 44, "550 nm": 56, "633 nm": 60, "650 nm": 61}, "permittivity_at_633_nm": {"ε1": -7.0, "ε2": 16}, "interband_ε2": {"0.5 eV": 44, "0.75 eV": 39, "1 eV": 34, "1.25 eV": 37, "1.5 eV": 30, "2 eV": 15, "3 eV": 8.4, "5 eV": 7.8}, "plasmonic_quality_−ε1/ε2_at_633_nm": 0.45, "colour_CIELAB": {"L*": 79, "a*": 0, "b*": 12, "C*": 12}, "sunlight_absorbed_by_an_opaque_piece_percent": 40, "daylight_through_a_10_nm_film_percent": 33, "width_of_hyperbolic_range_eV": 0.0, "absorption_of_a_small_sphere_in_water_um2_per_um3": {"400 to 700 nm": 24, "700 to 1350 nm": 4.5}, "mean_interband_ε2_from_800_to_2500_nm": 38}, "structure": {"cell": {"a": 4.052, "c": 9.998}, "sites": [["Ca", "2g", 0, 0.5, 0.2554], ["Ni", "1a", 0, 0, 0], ["Ni", "2g", 0, 0.5, 0.6265], ["Ru", "1b", 0.5, 0.5, 0], ["Ge", "1c", 0.5, 0.5, 0.5], ["Ge", "1d", 0, 0, 0.5], ["Ge", "2g", 0, 0.5, 0.8673]], "relaxed_in": "r²SCAN", "starting_structure": "a calculated one from the Alexandria database"}, "ground_state": {"method": "r²SCAN", "program": "dft", "energy_above_hull_meV_per_atom": 14, "magnetic_order": "none"}, "notes_on_the_results": {"notes": ["The free electrons' plasma energy is 4.13 eV (4.5 across c and 3.2 along c). The plasmon is given for light polarised across c, where the crystal conducts best. That polarisation's ε₁ first rises through zero at 3.25 eV, but with an ε₂ of 8.5 that is too damped to count as a plasmon. The lowest zero that is sharp, or has little loss, is the plasmon at 16.03 eV.", "Up to 8 eV, the mean ε₂ of the transitions between bands has local peaks of 8.5 at 4.6 eV and 6.6 at 7.0 eV. For light polarised across c, the ε₂ of the transitions between bands is already over 1 at 0.3 eV, the lowest energy that is looked at, so no onset is given. A clear window, in which it stays under 1 just above the plasmon, is looked for only where the plasmon lies under 5 eV.", "At 633 nm, depending on the polarisation, it reflects 62% across c and 56% along c, a contrast of 6 points.", "The absorption of a small sphere of it in water has no strong, clear peak between 0.5 and 5 eV, but rises to 59 μm² per μm³ by 5 eV. The sphere's plasmon needs ε₁ near −3.5 and a small ε₂.", "From 0.51 eV to 1.24 eV, ε₁ is negative for one polarisation and positive for another, and that is the widest of several such stretches. But to count as hyperbolic it has to be larger in size than ε₂ in both, and no such range is 0.05 eV wide. Within that stretch it comes nearest at 0.96 eV, where ε is −12 + 38i across c and 14 + 36i along c."]}, "run_times": {"this_property": ["r²SCAN single point with independent-particle optics (10 atoms, 384 k-points, 192-point k-mesh for the optics, 156 bands, k·p interpolation between the k-points): 1.9 min on 4 vCPUs (AMD EPYC)."]}}